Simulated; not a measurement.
{"formula": "NaCl·H2O", "space_group": "Pmma", "property": "refractive index and optical absorption", "method": {"name": "r²SCAN+rVV10 by independent particles, moved to HSE06's gap, without excitons, local fields, phonons or spin–orbit coupling", "program": "dft", "known_error": "In our tests on 54 crystals with direct gaps over 1.2 eV, it missed the refractive index measured below the gap by 3% on average, while Abbe numbers were about a quarter too high, and absorption near the edge was often only half the measured."}, "notes": ["Local fields would lower the index and the absorption most for light polarised perpendicular to its layers. In our tests on four layered semiconductors, that index less the one within the layers was 0.2 to 0.6 too high, so a large birefringence may be half the real one, and a small one many times too small or of the wrong sign.", "The onsets share the error of HSE06's gap. In our tests on 19 crystals other than halides to which it gave over 6 eV, HSE06 missed the measured gap, mostly an edge of absorption, by 0.65 eV on average, and was usually too narrow.", "The remaining notes are on the crystal's structure and ground state.", "The gap in r²SCAN+rVV10 is typically 20 to 30% too narrow, by our tests."], "structure": {"cell": {"a": 6.556, "b": 3.981, "c": 5.249}, "sites": [["Na", "2a", 0, 0, 0], ["O", "2e", 0.25, 0, 0.3182], ["H", "4k", 0.25, 0.1901, 0.4355], ["Cl", "2f", 0.25, 0.5, 0.7847]], "relaxed_in": "r²SCAN+rVV10", "starting_structure": "a calculated one, made by putting other elements into a structure from the Materials Project or the Crystallography Open Database and relaxing it with the learned potential PET-OMat"}, "values": {"refractive_index_at_long_wavelengths": 1.52, "electronic_permittivity": 2.32, "refractive_index_at_589_nm": 1.54, "refractive_index_at_589_nm_by_polarisation": {"along a": 1.5, "along b": 1.55, "along c": 1.56}, "birefringence_at_long_wavelengths": 0.057, "birefringence_at_589_nm": 0.06, "abbe_number": 55, "onset_of_direct_absorption_at_1_per_μm_eV": 6.65, "onset_above_band_gap_eV": 0.08, "onset_of_direct_absorption_at_10_per_μm_eV": 7.26, "direct_absorption_at_589_nm_per_μm": 0, "efficiency_of_an_ideal_solar_cell_0.5_μm_thick_by_direct_absorption_percent": 0.0}, "ground_state": {"method": "r²SCAN+rVV10", "program": "dft", "energy_above_hull_meV_per_atom": 14, "magnetic_order": "none"}, "notes_on_the_results": {"notes": ["Every transition is moved up by 0.87 eV, which makes the least direct gap 6.63 eV, as in HSE06. The band gap in HSE06 is 6.57 eV, and without phonons nothing is absorbed between the two.", "The transition across r²SCAN+rVV10's least direct gap, at Γ, is allowed: its Kane energy 2|p|²/m is 5.11 eV, as a mean over polarisations (6.2 along a, 0.00 along b and 9.1 along c). That is summed over the 2 transitions within about 0.03 eV of the lowest. Another strong transition lies only 0.10 eV higher, and isn't counted.", "Some polarisation reaches 1 per μm at 6.63 eV, and at 6.74 eV all of them do, a spread of 0.11 eV. By axis, it is first reached at 6.65 eV along a, 6.74 eV along b and 6.63 eV along c.", "Up to 14 eV, the mean ε₂, smoothed by 0.1 eV, has peaks of 3.6 at 10.2 eV and 4.5 at 12.7 eV."]}, "run_times": {"this_property": ["HSE06 single point with band energies (10 atoms, 54 k-points, bands at 6 k-points): 11 s on 16 vCPUs (Intel Xeon).", "r²SCAN+rVV10 single point with independent-particle optics (10 atoms, 120 k-points, 60-point k-mesh for the optics, 57 bands, k·p interpolation between the k-points): 38 s on 4 vCPUs (Intel Xeon).", "r²SCAN+rVV10 single point with independent-particle optics (10 atoms, 120 k-points, 1 k-point for the optics, 21 empty bands): 15 s on 4 vCPUs (Intel Xeon).", "Together these used 6.5 vCPU-minutes."]}}